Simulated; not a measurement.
{"formula": "Ir4Al", "space_group": "I4/m", "property": "relaxed structure and formation energy", "method": {"name": "r²SCAN", "program": "dft", "known_error": "On alloys and other crystals with few anions or none in our tests, it missed measured formation enthalpies by 0.05 eV per atom and volumes by 1.5% on average. Its competing phases and elements may have used any of our builds. Put on one zero, their energies agreed within 0.13 meV per atom in nine of ten, but about one magnetic run in fifty ended in another state."}, "notes": ["A learned potential took the relaxation's first steps, and DFT finished it. No distortion of lower symmetry was looked for, except any that an order of spins or orbitals brings, so the crystal may be unstable against one.", "The values with spin–orbit coupling rest on a further run, with no atom moved. All the others leave it out.", "The hull is built from a list of measured and predicted phases of these elements, in the same method. Most of those were relaxed by a learned potential and then loosely by DFT, which in a few left the potential's cell as it was.", "In our tests the cohesive energies of 22 transition metals missed by 0.4 eV per atom on average, and a compound carries its elements' errors in proportion.", "The states at the Fermi level are averaged over about 0.1 eV.", "The formation energy is relative to fcc Ir and fcc Al.", "Our list of phases has no other structure of this formula, so none was compared."], "structure": {"cell": {"a": 6.041, "c": 3.861}, "sites": [["Ir", "8h", 0.1959, 0.3975, 0], ["Al", "2a", 0, 0, 0]], "relaxed_in": "r²SCAN", "before_relaxation": {"source": "a calculated one from the Alexandria database", "space_group": "I4/m", "cell": {"a": 6.094, "c": 3.879}, "sites": [["Ir", "8h", 0.1966, 0.3979, 0], ["Al", "2a", 0, 0, 0]]}}, "values": {"formation_energy_eV_per_atom": -0.328, "energy_above_hull_meV_per_atom": 87, "cohesive_energy_eV_per_atom": 6.75, "band_gap_eV": 0.0, "states_at_fermi_level_per_eV_per_atom": 0.83, "unenhanced_sommerfeld_coefficient_mJ_per_K2_per_mol_of_atoms": 1.95, "density_g_per_cm3": 18.75, "volume_Å3_per_atom": 14.09, "magnetic_order": "none", "formation_energy_with_spin_orbit_eV_per_atom": -0.322, "band_gap_with_spin_orbit_eV": 0.0, "states_at_fermi_level_with_spin_orbit_per_eV_per_atom": 0.89, "dimensions_of_bonding": 3, "is_polar": false, "nearest_neighbours_Å": {"Ir–Ir": 2.67, "Ir–Al": 2.68}, "neighbours": {"Ir": "9 Ir at 2.67 to 2.74 Å and 3 Al (1 at 2.68 and 2 at 2.74 Å) [cuboctahedron]", "Al": "12 Ir (4 at 2.68 and 8 at 2.74 Å) [cuboctahedron]"}, "shortest_distances_of_other_pairs_Å": {"Al–Al": 3.86}, "lowest_mixture_of_other_formulas": [{"formula": "Ir", "share_of_atoms": 0.6}, {"formula": "IrAl", "space_group": "Pm-3m", "share_of_atoms": 0.4, "formation_energy_eV_per_atom": -1.037, "structure_is_from": "the Materials Project"}], "energy_above_that_mixture_meV_per_atom": 87}, "notes_on_the_results": {"notes": ["No lower state came from starting with parallel or opposed spins."]}, "run_times": {"relaxation_and_ground_state": ["The learned potential PET-MAD, first guess at the structure, which DFT may not use (5 atoms): 11 s on 4 vCPUs (Intel Xeon).", "r²SCAN single point, 10 runs: from 5 s (5 atoms, 160 k-points, spin-polarised) to 15 s (5 atoms, 500 k-points, spin-polarised, light settings) on 4 vCPUs (AMD EPYC), summing to 91 s.", "r²SCAN single point (10 atoms, 250 k-points, spin-polarised, light settings): 7 s on 16 vCPUs (AMD EPYC).", "r²SCAN relaxation (5 atoms, 640 k-points, 7 steps): 18 s on 4 vCPUs (AMD EPYC).", "r²SCAN single point with band energies (5 atoms, 640 k-points, bands at 411 k-points): 15 s on 4 vCPUs (AMD EPYC).", "r²SCAN single point with density of states (5 atoms, 360 k-points, 2,880-point k-mesh for the density of states): 13 s on 4 vCPUs (AMD EPYC).", "r²SCAN+SOC single point with density of states (5 atoms, 360 k-points, 2,880-point k-mesh for the density of states): 14 s on 16 vCPUs (AMD EPYC).", "Together these used 15 vCPU-minutes."]}}